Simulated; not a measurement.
{"formula": "TbCmV2O8", "space_group": "I-4m2", "property": "magnetic ground state among collinear orders", "method": {"name": "r²SCAN", "program": "our DFT code", "known_error": "On compounds of Ce, Yb and the actinides in our tests, it told rightly whether a magnet has a net moment or is an antiferromagnet in 29 of 41, and gave moments to 30 of 43 that have no magnetic order."}, "notes": ["The moments are spins alone, and a site's is that within a sphere whose radius is about 0.4 of its atom's shortest bond.", "A label such as V1 counts that element's sites, in the structure's order.", "The values with spin–orbit coupling rest on a further run, with no atom moved and the spins started along c. All the others leave it out. That run, and the one without it on the same k-points, are VASP's in r²SCAN, since our DFT code can't add it with our PAW files that hold 4f electrons in the core. VASP's hold them there too.", "Nearly all the compounds of Cm from which the hull is built are copies of like elements' compounds, so a missing competing phase is likelier than usual.", "Tb is calculated as trivalent, with its 4f electrons held in the core, so their moment and levels are left out. Its PAW file is pslibrary's, regenerated with an added f projector that was set by agreement with VASP.", "Tb's filled 4f level can really lie above the anions' bands, and narrow the gap greatly.", "The gap in r²SCAN is usually too narrow, unless a real 4f level lies inside it.", "With spin–orbit coupling a gap in r²SCAN is usually too narrow, so it needn't be nearer the real one than the gap without.", "The ground state's values with spin–orbit coupling are our DFT code's without it, plus the changes that VASP finds in r²SCAN, since our DFT code can't add it with our PAW files that hold 4f electrons in the core."], "caution": "Some of these results are doubtful; see the notes after them.", "structure": {"cell": {"a": 7.23, "c": 6.349}, "sites": [["Tb", "2a", 0, 0, 0], ["Cm", "2c", 0, 0.5, 0.25], ["V", "2b", 0, 0, 0.5], ["V", "2d", 0, 0.5, 0.75], ["O", "8i", 0.1799, 0, 0.6742], ["O", "8i", 0.3155, 0, 0.0813]], "relaxed_in": "r²SCAN", "starting_structure": "a guess, made by putting other elements into another crystal's structure, with its cell estimated from like compounds, by learned potentials and a fit to DFT's volumes"}, "values": {"magnetic_order_without_4f_moments": "ferromagnetic", "kind_of_order_is_decided_in_this_method": false, "net_moment_without_4f_moments_μB_per_formula_unit": 7.0, "magnetisation_without_4f_moments_T": 0.49, "site_moments_without_4f_moments_μB": {"Cm": 6.42, "V1": 0.03}, "with_spin_orbit": {"sizes_of_spin_moments_without_4f_moments_μB": {"Cm": 6.1}, "net_spin_moment_without_4f_moments_μB_per_formula_unit": 6.84}, "without_it_on_the_same_k_points": {"sizes_of_spin_moments_without_4f_moments_μB": {"Cm": 6.25}, "net_spin_moment_without_4f_moments_μB_per_formula_unit": 7.0}, "list_of_orders": [{"order": "spins opposed in half of the Cm–Cm pairs at 6.02 Å, all at 6.35 Å and all at 7.23 Å", "energy_meV_per_magnetic_atom": -0.4}, {"order": "spins opposed in half of the Cm–Cm pairs at 6.02 Å, all at 6.35 Å and half at 7.23 Å", "energy_meV_per_magnetic_atom": -0.2}, {"order": "spins opposed in half of the Cm–Cm pairs at 6.02 Å, none at 6.35 Å and all at 7.23 Å", "energy_meV_per_magnetic_atom": -0.2}, {"order": "parallel spins", "energy_meV_per_magnetic_atom": 0}, {"order": "spins opposed in all of the Cm–Cm pairs at 6.02 Å, none at 6.35 Å and none at 7.23 Å", "energy_meV_per_magnetic_atom": 0.1}]}, "ground_state": {"method": "r²SCAN", "program": "our DFT code", "energy_above_hull_meV_per_atom": 4}, "notes_on_the_results": {"notes": ["By their coarse meshes of k-points, the list's energies can be several meV off.", "The magnetic order is undecided, since the lowest states are too close to rank with confidence. One of them has opposed spins and no net moment, and the values are for another.", "No state is clearly lower than this one, of those found from five collinear starts. The list's distances and energies, per Cm, are from rougher runs with fewer k-points, on the structure relaxed from parallel spins. With the full k-points, and relaxed only where that promised a gain, the best other state lies 0.4 meV per Cm lower. That is so slight that parallel spins are shown by convention. The gap depends on the order: in r²SCAN and on the same k-points, another state, with opposed spins and no net moment, has a gap that is 0.11 eV wider.", "The ground state's band edges weren't searched for again with spin–orbit coupling, so its gap with that may be too wide."]}}